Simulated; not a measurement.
{"formula": "Mg2Al4Si5O18", "space_group": "Cccm", "property": "point defect", "of": {"defect": "Sm on Mg's site"}, "method": {"name": "HSE06 supercell at one k-point, with the atoms held where r²SCAN left them after a search in PBEsol, and corrected for its size, with the 4f electrons of Sm held in the core, as many as Sm³⁺ has", "program": "VASP 6.6.1, with our DFT code for the band gap and the permittivities, and pydefect 0.10.1 for the correction", "known_error": "This sort of defect wasn't checked systematically, but donors' levels deeper than 0.1 eV were 0.3 eV from measured ones on average, and anion vacancies' 0.5 eV; any level at which the 4f shell of Sm gains or loses an electron is missing, and so is any charge that needs one."}, "notes": ["Charges from +1 to −1 were calculated, in a supercell of 116 atoms whose images lie 9.7 Å apart. There, at one mean-value k-point, away from Γ, VASP relaxed twelve defect structures with PBEsol, and then, with r²SCAN, the best at each charge that the defect held. A relaxation stops, often at its first step in the second functional, once it is predicted to gain under 4 meV more in the first or 8 meV in the second, and that gain is counted. One that runs out of steps may have up to 50 meV left. The size correction (after Kumagai and Oba) uses a static permittivity of 4.4 to 5.0 by axis.", "The 4f electrons of Sm are held in the core, so any band edge, level or trapping that they would bring is left out.", "Only the nearest neighbours are listed, so longer bonds may be left out.", "The remaining notes are on the crystal's structure and ground state.", "The gap in r²SCAN is typically 20 to 30% too narrow, by our tests."], "caution": "Some of these results are doubtful; see the notes after them.", "structure": {"cell": {"a": 9.721, "b": 17.09, "c": 9.37}, "sites": [["Mg", "8h", 0, 0.1624, 0.25], ["Al", "8k", 0.25, 0.25, 0.25], ["Al", "8l", 0.1916, 0.0508, 0], ["Si", "4a", 0, 0, 0.25], ["Si", "8l", 0.0781, 0.3071, 0], ["Si", "8l", 0.2381, 0.6355, 0], ["O", "8l", 0.0797, 0.6648, 0], ["O", "8l", 0.1851, 0.3774, 0], ["O", "8l", 0.2499, 0.5435, 0], ["O", "16m", 0.0836, 0.0625, 0.1511], ["O", "16m", 0.1028, 0.2524, 0.1413], ["O", "16m", 0.189, 0.1737, 0.3584]], "relaxed_in": "r²SCAN", "starting_structure": "a calculated one from the Materials Project"}, "values": {"host_band_gap_eV": 6.72, "stable_charges": [1, 0], "transition_levels": [{"charges": "+1/0", "above_valence_band_eV": 5.68, "below_conduction_band_eV": 1.04}]}, "ground_state": {"method": "r²SCAN", "program": "our DFT code", "energy_above_hull_meV_per_atom": 0, "magnetic_order": "none"}, "notes_on_the_results": {"notes": ["VASP then ran HSE06 on three of the defect's structures and on the perfect cell, with the atoms held. Those are the states that were stable in r²SCAN or might become so, and the hybrid hasn't tested any other charge. The valence-band top is the perfect cell's highest level, moved by r²SCAN's step from its k-point to the true top, and the gap of 6.7 eV is HSE06's by our DFT code.", "As the Fermi level rises through the gap, the defect's charge goes from +1 to 0. (+1/0) lies 5.68 eV above the valence-band top and 1.04 eV below the conduction-band bottom. No negative state was found to be stable in the gap (though the crossing (0/−1) lies only 0.43 eV inside the conduction band).", "Counting from the valence-band top, the study from r²SCAN's energies, in the same gap, has (+1/0) at 5.56 eV.", "At a charge of +1, it has 6 O at 2.29 to 2.33 Å, where Mg had 6 O at 2.10 Å, and lies 0.3 Å off the site. At a charge of 0, with one unpaired electron and 85% of the atoms' spin on one Sm, it has 6 O at 2.38 Å, where Mg had 6 O at 2.10 Å.", "HSE06 often makes so wide a gap too narrow, by a few tenths of an eV or, in the widest, by over 2 eV, so levels may lie further from one edge or both than is given, and one just inside the true gap may be missed.", "The remaining notes are on the crystal's structure and ground state.", "Learned potentials relaxed some other structures of this formula and put them higher, and DFT didn't calculate them, so one may still be lower."]}, "run_times": {"this_property": ["Our DFT code, r²SCAN single point (58 atoms, 16 k-points): 33 s on 4 vCPUs (AMD EPYC).", "Our DFT code, HSE06 single point with band energies (58 atoms, 8 k-points, bands at 1 k-point): 2.2 min on 32 vCPUs (AMD EPYC).", "Our DFT code, r²SCAN single point with band energies (58 atoms, 3×3×3 k-mesh, bands at 4 k-points): 15 s on 16 vCPUs (AMD EPYC).", "Our DFT code, r²SCAN DFPT Γ-point phonons, permittivity and Born charges with their ground state (58 atoms, 16 k-points, further k-points of its own for the field's response): 4.8 min on 16 vCPUs (AMD EPYC).", "pydefect, finite-size charge corrections, 12 runs: 2 to 4 s each on 4 vCPUs, summing to 32 s.", "Its runs, timed or not, include those on the perfect crystal, and the semilocal search for the defect's structures."]}}